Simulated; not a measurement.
{"formula": "Cu2AsS3", "space_group": "Cmc2_1", "property": "band gap", "method": {"name": "HSE06, without phonons or spin–orbit coupling", "program": "dft", "known_error": "In our tests HSE06 closed several narrow gaps, of up to 0.3 eV, and an optical one of 0.75 eV. A zero can also be false where the real crystal has a lower symmetry."}, "notes": ["The calculation keeps the crystal's symmetry, so it could miss a gap that needs orbitals or charges to order, or atoms to pair."], "values": {"band_gap_eV": 0.0}, "structure": {"cell": {"a": 10.775, "b": 7.253, "c": 6.043}, "sites": [["Cu", "8b", 0.1765, 0.1504, 0], ["As", "4a", 0, 0.3038, 0.4857], ["S", "4a", 0, 0.2601, 0.8506], ["S", "8b", 0.1754, 0.1473, 0.3731]], "relaxed_in": "r²SCAN", "starting_structure": "a calculated one from the Alexandria database"}, "ground_state": {"method": "r²SCAN", "program": "dft", "energy_above_hull_meV_per_atom": 72, "band_gap_eV": 0.0, "magnetic_order": "none"}, "run_times": {"this_property": ["HSE06 single point with band energies (12 atoms, 105 k-points, bands at 10 k-points): 3.5 min on 16 vCPUs (AMD EPYC).", "HSE06 single point (12 atoms, 105 k-points): 81 s on 16 vCPUs (AMD EPYC).", "Together these used 77 vCPU-minutes."]}}